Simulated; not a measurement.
{"film": "amorphous In–Ga oxide (In:Ga = 1:5)", "defect": "one H in an oxygen vacancy", "method": "Plane-wave PAW DFT in VASP 6.6.1, with the potentials In_d, Ga_d_GW, Zn, O and H, at 450 eV, in a periodic amorphous cell of about 72 metal atoms, made self-consistent at the one k-point (¼, ¼, ¼). Each run begins with a rough one in PBEsol, which in a charged cell gives a BRMIX warning, as it starts from neutral atoms. Every run is a single point at a structure that r²SCAN relaxed in our DFT code, in a cell that a learned potential had quenched. A defect's structure is a minimum from a search about one site. It needn't be the lowest there, nor its charge the stable one. The cell has one defect for about 100 O, and a uniform background cancels any charge. Its O are matched to the perfect film's by the least movement, which also names any vacant site, and a distance from the defect is from the nearest of that site and its H. r²SCAN and LAK are meta-GGAs, and HSE06 is a screened hybrid. A quadrupole coupling, as NMR sees it, is C_Q = eQV_zz/h, where V_zz is the largest principal value in size of the electric field gradient at the nucleus, with the atoms at rest and no spin. η is that tensor's asymmetry, from 0 to 1, and near 1 the sign of C_Q means little. Q is 2.85783 for ²H, −25.58 for ¹⁷O, 772 for ¹¹⁵In, 107 for ⁷¹Ga and 122 for ⁶⁷Zn, in mb (Pyykkö, Mol. Phys. 116, 1328, 2018), the last good to 8%. The cores are frozen, so their polarisation is left out. The atoms described are any H, any hydroxyl's O, the nearest metal to any H on metal and, where electrons are trapped, the nearby metal or pair of metals whose spheres gain most s electrons in r²SCAN. Beside an H, those must also match the metals that hold the electrons in our DFT code. If that leaves no O or no metal, the most changed one is added, which is that within 4 Å whose 1s level the defect moves most, up or down. In, Ga and Zn count as bonded to O within 2.65, 2.35 and 2.5 Å, and to H within 2.45, 2.2 and 2.25, and H to O within 1.3.", "film's_making": "The film is modelled by 8 cubic, periodic and stoichiometric cells of 180 atoms, with no surface and no hydrogen of their own. A learned potential cooled each from a melt, at 10 K/ps from 1,900 to 700 K, at no pressure. r²SCAN relaxed the cells to zero pressure, though a cube keeps a shear stress of about 1 GPa, and aged them: it put a vacancy (neutral, and +2) or a proton at each O, or a hydride beside each metal atom, relaxed, undid that and relaxed again, and kept any form that was over 0.04 eV lower with no O–O or metal–metal bond. A wider search can still find lower ones. A sputtered or ALD film isn't made so, and its structure may differ.", "known_errors": "Against PySCF's r²SCAN with all electrons in 11 small molecules, the gradients at In, Ga and Zn were on average 10 to 12% too small with the usual potentials, and 2 to 4% with semicore ones, which free the next s and p shells. With either they were about 4% too small at O, and 3% too large at H. In four cells of amorphous InGaZnO₄, semicore potentials raised In's by 10%, Ga's by 9% and Zn's by 4%. No value here is corrected for that. In five defects' cells with the usual potentials, a cutoff of 600 eV or four k-points moved an element's in r²SCAN by under 1% on average. No larger cell was tried, and no second code has repeated a film.", "lab_check": "Against seven measured couplings of Zn, Ga and O in crystalline oxides and hydroxides, r²SCAN's median miss was 20%, which misses our bar of 15%, LAK's 20% and HSE06's 18%. r²SCAN's were 20 to 26% too small at three Ga, 43% at the one Zn, and up to 17% too large at three O. With semicore potentials, which we tried afterwards, its median miss was 18%. We found none at In or H, or in a film.", "series": "Quadrupole couplings: single H atoms in oxygen vacancies in amorphous In–Ga oxide (In:Ga = 1:5)", "cell": {"name": "cell 5, site 119", "atoms_with_no_defect": "In12 Ga60 O108", "side_Å": 12.96, "film's_density_g/cm³": 5.5}, "charge": "−1", "hydrogen_is": "H on metal", "metals_about_the_vacant_site_in_the_perfect_film": "InGa2", "atoms_within_4_Å_of_the_defect_or_described_below,_by_their_numbers_in_this_cell,_xyz_in_Å": "the vacant site: -0.03 1.15 -0.19; H 179: 0.00 0.00 0.00; Ga 69: 1.26 1.24 0.17; In 6: -1.57 0.13 0.98; Ga 51: -0.24 3.00 -0.84; O 158: -0.17 -0.65 2.42; O 161: 2.50 -0.32 0.21; O 137: -2.58 1.09 -0.66; O 113: 1.58 1.76 2.04; O 109: -2.45 -1.66 -0.03; O 94: 2.83 1.96 -0.74; O 107: -1.12 1.90 2.53; O 117: 0.85 1.35 -3.11; O 138: 1.12 -2.48 -1.50; O 122: -1.58 3.79 0.36; O 128: -1.19 -1.21 -2.63; O 172: -1.36 3.48 -2.35; Ga 28: 0.33 0.91 3.34; Ga 65: -0.55 0.27 -3.55; O 130: 0.98 4.29 -1.49; Ga 16: 0.90 -3.50 0.05; In 11: -3.10 -0.68 -1.75; Ga 61: -1.07 3.72 2.16; O 84: -0.33 -3.36 1.47; Ga 63: -0.09 -2.37 3.00; Ga 45: -2.04 -3.30 0.67; Ga 68: -0.49 -2.96 -2.57; In 8: 2.56 3.19 -2.37; Ga 20: 3.43 -1.64 1.08; O 160: -3.42 0.25 2.02", "about_this_form": ["Its H is bonded as at charge +1, and metals nearby trap the two further electrons. Except in Ga-rich films with no In, such forms nearly always lie over their site's form at +1 in HSE06, even with the Fermi level at the conduction edge."], "nuclei": [{"nucleus": "²H of atom 179", "is": "an H on metal", "neighbours_(and_how_many_O_each_metal_has)": "Ga at 1.77 Å (3 O), In at 1.86 Å (5 O); nearest O at 2.51 and 2.54 Å", "C_Q_MHz": {"r²SCAN": 0.054, "LAK": 0.056, "HSE06": 0.056}, "η": {"r²SCAN": 0.4, "LAK": 0.39, "HSE06": 0.41}}, {"nucleus": "¹⁷O of atom 158", "is": "the most changed O within 4 Å", "neighbours_(and_how_many_O_each_metal_has)": "Ga at 1.81 Å (4 O), Ga at 1.88 Å (5 O), In at 2.16 Å (5 O)", "from_the_defect_Å": 2.51, "in_the_perfect_film": "Ga at 1.83 Å (4 O), Ga at 1.92 Å (5 O), In at 2.14 Å (6 O)", "moved_from_there_Å": 0.28, "in_the_perfect_film_in_r²SCAN": {"C_Q_MHz": 4.11, "η": 0.56}, "C_Q_MHz": {"r²SCAN": 5.54, "LAK": 5.2, "HSE06": 5.74}, "η": {"r²SCAN": 0.52, "LAK": 0.52, "HSE06": 0.52}}, {"nucleus": "⁷¹Ga of atom 69", "is": "a metal with a share of the trapped electrons", "neighbours": "O at 1.95, 1.97 and 2.00 Å; H at 1.77 Å; nearest metal Ga at 2.52 Å", "from_the_defect_Å": 1.34, "in_the_perfect_film": "O at 1.83, 1.85, 1.87 and 1.88 Å; nearest metal Ga at 2.76 Å", "moved_from_there_Å": 0.63, "s_electrons_gained_in_r²SCAN": 0.06, "in_the_perfect_film_in_r²SCAN": {"C_Q_MHz": -16.2, "η": 0.77}, "C_Q_MHz": {"r²SCAN": 17.5, "LAK": 18.6, "HSE06": 18.1}, "η": {"r²SCAN": 0.75, "LAK": 0.81, "HSE06": 0.81}}, {"nucleus": "⁷¹Ga of atom 51", "is": "a metal with a share of the trapped electrons", "neighbours": "O at 1.89, 1.95 and 1.97 Å; nearest metal Ga at 2.52 Å", "from_the_defect_Å": 1.97, "in_the_perfect_film": "O at 1.84, 1.85, 1.87 and 1.92 Å; nearest metal In at 3.00 Å", "moved_from_there_Å": 0.41, "s_electrons_gained_in_r²SCAN": 0.17, "in_the_perfect_film_in_r²SCAN": {"C_Q_MHz": 20.1, "η": 0.66}, "C_Q_MHz": {"r²SCAN": -29.3, "LAK": -30.9, "HSE06": -30.7}, "η": {"r²SCAN": 0.94, "LAK": 0.89, "HSE06": 0.91}}], "other_atoms_within_4_Å": {"columns": "the atom (and its neighbours), its distance from the defect in Å, C_Q in MHz in the perfect film in r²SCAN, the same here in r²SCAN, LAK and HSE06, and η here in r²SCAN", "rows": ["In 6 (5 O and 1 H, was 6 O) 1.86 185 250 250 260 0.73", "O 161 (Ga3) 2.53 -4.57 4.45 4.16 4.63 0.74", "O 137 (In2Ga) 2.59 3.85 5.17 4.87 5.35 0.63", "O 113 (Ga3) 2.82 6.64 7.05 6.71 7.22 0.33", "O 109 (In2Ga) 2.96 5.74 5.48 5.16 5.71 0.47", "O 94 (InGa2) 3.02 4.66 3.73 3.44 3.91 0.27", "O 107 (InGa2) 3.03 4.04 4.10 3.91 4.23 0.83", "O 117 (InGa2) 3.05 5.60 5.32 4.92 5.57 0.95", "O 138 (Ga3) 3.11 5.46 5.41 5.06 5.58 0.51", "O 122 (Ga3) 3.12 5.26 4.65 4.36 4.82 0.69", "O 128 (InGa2) 3.13 6.22 6.19 5.80 6.41 0.40", "O 172 (InGa2) 3.45 4.13 4.49 4.27 4.64 0.84", "Ga 28 (5 O) 3.47 16.4 10.9 11.0 11.1 0.79", "Ga 65 (4 O) 3.50 29.3 26.7 26.9 27.5 0.86", "O 130 (In2Ga) 3.54 -3.16 1.92 1.76 1.93 0.79", "Ga 16 (5 O) 3.62 14.1 13.4 13.3 13.7 0.75", "In 11 (5 O, was 6 O) 3.62 224 -225 -223 -237 0.81", "Ga 61 (4 O) 3.64 -10.2 -8.9 -8.9 -9.2 0.63", "O 84 (Ga3) 3.69 4.10 4.70 4.31 4.94 0.33", "Ga 63 (4 O) 3.82 19.6 15.5 15.6 15.9 0.45", "Ga 45 (5 O) 3.94 -19.7 21.1 21.6 22.0 0.77", "Ga 68 (5 O) 3.95 12.8 13.9 14.0 14.3 0.65", "In 8 (6 O) 3.95 243 250 249 262 0.73", "Ga 20 (4 O, was 5 O) 3.96 24.4 -17.6 -17.7 -18.5 0.92", "O 160 (InGa2) 3.98 5.10 5.16 4.84 5.35 0.31"]}, "run_times": ["r²SCAN ground state, with core levels and field gradients, in VASP, 2 runs (180 atoms): 607 to 736 s each on 16 vCPUs (AMD EPYC, Intel Xeon).", "LAK ground state, with core levels and field gradients, in VASP (180 atoms): 878 s on 16 vCPUs (AMD EPYC).", "HSE06 ground state, with core levels and field gradients, in VASP (180 atoms): 4,166 s on 16 vCPUs (AMD EPYC)."]}